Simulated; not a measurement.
{"formula": "Au2ZrGe", "space_group": "P4/mmm", "property": "electric field gradients and quadrupole couplings", "method": {"name": "r²SCAN", "program": "dft", "known_error": "These runs use's own PAW data, which differ from the ground state's."}, "notes": ["The gradients are for atoms at rest. Vzz is the tensor's principal value of largest size. A coupling is the size of eQVzz/h, for the isotope's tabulated quadrupole moment Q (Stone, IAEA, INDC(NDS)-0833, 2021).", "Spin–orbit coupling is left out, which can move the gradients at and beside Au. In our tests it moved some heavy elements' by next to nothing, and Bi's in Bi₂Se₃ by over half."], "caution": "Some of these results are doubtful; see the notes after them.", "structure": {"cell": {"a": 3.934, "c": 4.744}, "sites": [["Au", "2e", 0, 0.5, 0.5], ["Zr", "1a", 0, 0, 0], ["Ge", "1c", 0.5, 0.5, 0]], "relaxed_in": "r²SCAN", "starting_structure": "a calculated one from the Alexandria database"}, "values": {"sites": {"Au": {"Vzz_1e21_V_per_m2": -9.94, "asymmetry": 0.16, "Vzz_axis": "at right angles to c", "isotope": "197Au", "quadrupole_coupling_size_MHz": 131, "highest_NQR_line_MHz": 66.0}, "Zr": {"Vzz_1e21_V_per_m2": 4.92, "asymmetry": 0.0, "isotope": "91Zr", "quadrupole_coupling_size_MHz": 20.9, "highest_NQR_line_MHz": 6.28}, "Ge": {"Vzz_1e21_V_per_m2": 24.1, "asymmetry": 0.0, "isotope": "73Ge", "quadrupole_coupling_size_MHz": 114, "highest_NQR_line_MHz": 19.1}}}, "ground_state": {"method": "r²SCAN", "program": "dft", "energy_above_hull_meV_per_atom": 100, "magnetic_order": "none"}, "notes_on_the_results": {"notes": ["By Löwdin's projections in the DFT code, Au's d orbitals hold 9.65 electrons, and dxy + dx²−y² − (dxz + dyz)/2 − dz² is +0.02, with z along the axis of Vzz. These counts move charge from anions to cations, so they compare only between sites with like neighbours, and to about 0.03 electron. A positive imbalance makes Vzz more positive, but uneven p orbitals, which aren't counted, often outweigh it.", "The gradient at Au is less sure than the known error says. Those of linear gold(I) were 11 to 38% too small, and those of square-planar gold(III) up to 1.9 mm/s off, most of all where the measured one is near zero.", "At Zr and Ge, a coarser mesh of k-points may change the gradient by up to a quarter, or by 0.04 × 10²¹ V/m² where it is small."]}, "run_times": {"this_property": ["r²SCAN single point with electric field gradients (4 atoms, 13,328 k-points): 4.7 min on 4 vCPUs (Intel Xeon).", "r²SCAN single point with electric field gradients on a coarser k-mesh as a check (4 atoms, 5,324 k-points): 53 s on 4 vCPUs (Intel Xeon).", "r²SCAN single point (4 atoms, 2,800 k-points): 27 s on 4 vCPUs (Intel Xeon).", "Together these used 24 vCPU-minutes."]}}